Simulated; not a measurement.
{"material": "amorphous Ge₃₈In₁₉Se₄₃", "nominal_atomic_percent": {"Ge": 38.0, "In": 19.0, "Se": 43.0}, "how_its_cells_were_made": "A learned potential (a NEP) cooled 6 melts of about 100 atoms (starting temperature 1200 K) at 0.7 K/ps, under 0.3 GPa, and another, PET-MAD, annealed them. VASP, in r²SCAN+rVV10 without spin, then relaxed each glass's atoms and volume at 0 K. The melts were cooled under a load, which was chosen to bring six trial glasses near their measured densities. So fast a quench leaves more disorder than a real glass has, and the composition may really crystallise or unmix.", "cell": "Number 2 of 6. One cell's values scatter about the glass's.", "atoms_in_the_cell": {"Ge": 39, "In": 20, "Se": 44}, "structure": {"method": "A learned potential's quench, last relaxed in r²SCAN+rVV10 by our DFT code.", "cubic_cell_side_angstrom": 13.99, "positions_angstrom": {"Ge": [[3.13, 10.19, 5.05], [7.04, 1.03, 2.14], [11.46, 5.21, 6.38], [7.94, 6.67, 11.27], [7.59, 9.05, 1.84], [12.41, 2.21, 6.27], [4.52, 10.87, 6.97], [11.31, 5.16, 9.85], [12.79, 6.99, 10.79], [9.9, 13.72, 12.98], [0.78, 11.51, 2.38], [12.52, 13.87, 12.96], [13.21, 2.22, 12.35], [12.17, 13.83, 5.36], [13.22, 6.5, 5.26], [11.22, 3.68, 11.81], [0.86, 7.72, 9.4], [1.72, 9.96, 10.42], [5.17, 11.78, 2.11], [7.09, 12.58, 12.66], [0.81, 7.63, 6.89], [3.08, 11.95, 3.35], [0.24, 13.62, 6.77], [5.77, 13.58, 0.57], [13.16, 8.09, 3.4], [11.32, 11.64, 4.75], [10.2, 10.54, 6.69], [8.39, 11.48, 8.32], [3.65, 0.47, 13.68], [2.3, 3.4, 7.59], [0.89, 9.93, 5.97], [5.28, 7.13, 13.47], [12.9, 4.14, 8.18], [1.72, 1.18, 1.01], [11.06, 5.47, 13.45], [13.34, 10.41, 4.13], [8.98, 5.77, 9.19], [9.34, 7.33, 13.27], [13.89, 13.51, 1.22]], "In": [[11.8, 11.13, 10.09], [8.61, 4.9, 2.84], [12.45, 9.34, 0.18], [4.5, 3.51, 1.03], [6.98, 13.37, 5.67], [3.59, 0.28, 4.53], [5.69, 4.23, 7.73], [3.32, 13.82, 9.87], [9.71, 12.13, 2.72], [4.9, 10.87, 12.44], [3.28, 6.69, 6.45], [4.73, 7.58, 10.07], [13.57, 0.64, 9.13], [8.39, 10.07, 13.26], [12.9, 3.42, 2.96], [6.92, 8.55, 4.47], [8.44, 1.16, 9.74], [2.23, 4.61, 12.17], [1.7, 7.58, 2.34], [9.23, 6.56, 6.67]], "Se": [[2.54, 6.0, 9.52], [6.73, 10.02, 6.88], [7.14, 8.89, 10.83], [13.65, 12.73, 11.02], [3.89, 4.21, 5.73], [5.68, 6.87, 7.68], [0.91, 2.31, 10.65], [4.17, 2.65, 9.06], [1.7, 1.39, 5.95], [0.46, 3.15, 0.29], [11.97, 9.59, 8.02], [4.72, 13.26, 6.99], [12.69, 0.7, 3.02], [11.21, 8.0, 2.01], [7.57, 6.68, 0.94], [7.11, 3.26, 1.25], [10.79, 4.2, 1.48], [3.97, 10.15, 9.21], [9.24, 2.34, 12.03], [13.35, 6.33, 13.09], [1.26, 11.65, 7.62], [0.97, 9.94, 0.54], [2.74, 12.57, 12.63], [11.34, 2.0, 8.54], [9.35, 0.74, 2.38], [4.41, 2.46, 12.61], [7.14, 11.65, 3.65], [10.79, 3.42, 4.84], [7.37, 5.7, 4.95], [6.33, 13.71, 10.61], [3.58, 5.91, 0.81], [10.62, 11.41, 0.31], [9.74, 12.55, 10.68], [9.65, 8.69, 5.23], [0.68, 4.88, 4.19], [2.83, 2.39, 2.76], [5.17, 9.62, 1.07], [4.01, 8.13, 4.16], [3.23, 8.73, 12.06], [6.06, 1.47, 4.35], [5.85, 5.46, 11.66], [8.18, 3.59, 8.3], [11.61, 8.99, 11.67], [8.93, 13.78, 7.29]]}}, "density": {"method": "The volume that VASP's r²SCAN+rVV10 gave after the learned potential's quench.", "known_error": "It was about 4% under the measured density in 32 chalcogenide glasses and films.", "g_per_cm3": 5.22}, "thermal_conductivity": {"method": "Calculated by the harmonic theory of Allen and Feldman, in r²SCAN+rVV10 without spin, by our plane-wave PAW DFT code. That relaxed the cell's atoms again at its volume, to 0.003 eV/Å, and found its force constants by perturbation theory, at 300 eV and Γ. They were interpolated to 4×4×4 wavevectors. The long-ranged forces of the Born charges are left out in this cell, where the filled and empty levels at that k-point, which may be a defect's, lie within 0.5 eV, and the levels there are smeared by 0.05 eV. A mode's diffusivity sums its couplings to the others by the heat flux, and we gave that sum's delta function a Gaussian's standard deviation of 0.39 meV, which is four spacings of the lower half of the modes. The modes have Bose–Einstein statistics, and the structure is frozen at every temperature. Anharmonicity, the long free paths of sound waves, any electrons' heat and a film's interfaces are left out.", "known_error": "It usually reads low, and it failed its check on changes. For about 35 chalcogenide glasses and films at room temperature, it gave a median of about 0.75 of the measured value, and 0.6 to 1.15 for eight in ten. Most bulk selenides read about 0.7, as did Ge₂Sb₂Te₅, the best-measured film, while one laboratory's films and two Te-rich glasses mostly read high. It followed the changes among bulk Ge–Ga–Se glasses, but among like tellurides it did worse than assuming none. Other temperatures are unchecked, and many such glasses soften or crystallise below 600 K.", "at_300_k_w_per_m_k": 0.219, "along_x_y_and_z_at_300_k_w_per_m_k": [0.219, 0.216, 0.222], "by_temperature_w_per_m_k": {"100 K": 0.193, "150 K": 0.208, "200 K": 0.214, "250 K": 0.217, "300 K": 0.219, "400 K": 0.221, "500 K": 0.222, "600 K": 0.222}}, "run_times": ["r²SCAN+rVV10 relaxation, perturbation theory and Allen–Feldman sums in our DFT code (103 atoms): 895 s on 16 vCPUs (AMD EPYC)."]}